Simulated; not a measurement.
{"formula": "NiRh3Ga", "space_group": "Cmcm", "property": "magnetic ground state among collinear orders", "method": {"name": "r²SCAN", "program": "dft", "known_error": "On metals of V to Ni other than oxides and halides in our tests, it told rightly whether a magnet has a net moment or is an antiferromagnet in 82 of 96, made strong magnets' net moments 14% too large on average, and gave moments to 13 of 22 that have no magnetic order. Its competing phases and elements may have used any of our builds. Put on one zero, their energies agreed within 0.13 meV per atom in nine of ten, but about one magnetic run in fifty ended in another state."}, "notes": ["The moments are spins alone, and a site's is that within a sphere whose radius is about 0.4 of its atom's shortest bond.", "A label such as Rh1 counts that element's sites, in the structure's order.", "The polarisation is averaged over about 0.1 eV.", "Moments that are too large can reverse the polarisation's sign, as they do in iron.", "In our tests r²SCAN made most magnetic metals' net moments too large, a few by over half. A weak moment can be several times too large, and even a large one may not be real."], "caution": "Some of these results are doubtful; see the notes after them.", "structure": {"cell": {"a": 3.89, "b": 17.378, "c": 3.884}, "sites": [["Ni", "4c", 0, 0.152, 0.25], ["Rh", "4c", 0, 0.5548, 0.25], ["Rh", "4c", 0, 0.7504, 0.25], ["Rh", "4c", 0, 0.9472, 0.25], ["Ga", "4c", 0, 0.3479, 0.25]], "relaxed_in": "r²SCAN", "starting_structure": "a calculated one from the Alexandria database"}, "values": {"magnetic_order": "ferromagnetic", "kind_of_order_is_decided_in_this_method": false, "net_moment_μB_per_formula_unit": 1.25, "magnetisation_T": 0.22, "site_moments_μB": {"Ni": 0.81, "Rh1": 0.17, "Rh2": 0.34}, "spin_polarisation_at_fermi_level_percent": 2, "list_of_orders": [{"order": "parallel spins", "energy_meV_per_magnetic_atom": 0}, {"order": "spins opposed in none of the Ni–Ni pairs at 3.89 Å, none at 4.38 Å and all at 5.63 Å", "energy_meV_per_magnetic_atom": 4.0}, {"order": "spins opposed in none of the Ni–Ni pairs at 3.89 Å, all at 4.38 Å and all at 5.63 Å (no moment on Rh)", "energy_meV_per_magnetic_atom": 28}, {"order": "spins opposed in none of the Ni–Ni pairs at 3.89 Å, all at 4.38 Å and none at 5.63 Å (no moment on Rh)", "energy_meV_per_magnetic_atom": 29}]}, "ground_state": {"method": "r²SCAN", "program": "dft", "energy_above_hull_meV_per_atom": 68}, "notes_on_the_results": {"notes": ["By their coarse meshes of k-points, the list's energies can be several meV off.", "The magnetic order is undecided, since the lowest states are too close to rank with confidence. One of them has opposed spins and no net moment, and the values are for another.", "This is the lowest state found from 21 collinear starts. The list's distances and energies, per Ni, are from rougher runs with fewer k-points, on the structure relaxed from parallel spins. With the two compared states relaxed and with the full k-points, the best other state lies 2.7 meV per Ni higher. The list leaves out further states, from +35 up."]}}